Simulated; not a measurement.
{"film": "amorphous Ga–Zn oxide (Ga:Zn = 1:5)", "defect": "an oxygen vacancy", "method": "Plane-wave PAW DFT in VASP 6.6.1, with the potentials In_d, Ga_d_GW, Zn, O and H, at 450 eV, in a periodic amorphous cell of about 72 metal atoms, made self-consistent at the one k-point (¼, ¼, ¼). Each run begins with a rough one in PBEsol, which in a charged cell gives a BRMIX warning, as it starts from neutral atoms. Every run is a single point at a structure that r²SCAN relaxed in our DFT code, in a cell that a learned potential had quenched. A defect's structure is a minimum from a search about one site. It needn't be the lowest there, nor its charge the stable one. The cell has one defect for about 100 O, and a uniform background cancels any charge. Its O are matched to the perfect film's by the least movement, which also names any vacant site, and a distance from the defect is from the nearest of that site and its H. r²SCAN and LAK are meta-GGAs, and HSE06 is a screened hybrid. A shift is a core electron's binding energy, as XPS sees it, less its element's mean in the perfect cell. An initial-state shift has no hole, and is that of the depth of r²SCAN's 1s level, for the metals too. A shift with the hole comes from the cost in total energy of taking an electron from one atom's O 1s, In 3d, Ga 2p or Zn 2p shell and out of the cell, while the valence electrons relax, without spin, and the atoms and the other core electrons are held. That cost less the 1s level's depth is set against its mean over eight O, or two atoms of that metal, drawn at random from the perfect cell, and the difference is added to the initial-state shift. A defect's cell is aligned with the perfect one on the levels of the half of the atoms that lie furthest from the defect. The atoms described are any hydroxyl's O, the nearest metal to any H on metal and, where electrons are trapped, the nearby metal or pair of metals whose spheres gain most s electrons in r²SCAN. Beside an H, those must also match the metals that hold the electrons in our DFT code. If that leaves no O or no metal, the most changed one is added, which is that within 4 Å whose 1s level the defect moves most, up or down. In, Ga and Zn count as bonded to O within 2.65, 2.35 and 2.5 Å, and to H within 2.45, 2.2 and 2.25, and H to O within 1.3.", "film's_making": "The film is modelled by 7 cubic, periodic and stoichiometric cells of 150 atoms, with no surface and no hydrogen of their own. A learned potential cooled each from a melt, at 30 K/ps from 1,900 to 700 K, at no pressure. Most compositions were cooled more slowly, but those like this one then tend to crystallise. 1 more of this film's cells was dropped for beginning to crystallise. r²SCAN relaxed the cells to zero pressure, though a cube keeps a shear stress of about 1 GPa, and aged them: it put a vacancy (neutral, and +2) or a proton at each O, or a hydride beside each metal atom, relaxed, undid that and relaxed again, and kept any form that was over 0.04 eV lower with no O–O or metal–metal bond. A wider search can still find lower ones. A sputtered or ALD film isn't made so, and its structure may differ.", "known_errors": "An initial-state shift can have the wrong sign beside a defect: in our first 450 or so defects, r²SCAN's hole added 0.4 to 1.0 eV at a hydroxyl, and took 0.3 to 1.0 eV from a metal with trapped electrons, 0.2 ± 0.1 from a hydride's metal and 0.1 ± 0.2 from an O beside a vacancy. Beside a charged defect that was alone, with no free carriers, the shifts would be roughly 0.2 eV higher for each positive charge and lower for each negative one, which can be 100% of them, and that isn't added. The few drawn atoms leave the zero of the shifts with a hole unsure by about 0.04 eV, or 8% of a shift of 0.5 eV. In five defects' cells, a cutoff of 600 eV or four k-points moved r²SCAN's shifts by at most 0.01 eV, or 2% of their mean size. Between gases, such shifts were within about 5% of those of PySCF with all electrons, though each metal had only two or three gases. No larger cell was tried, and no second code has repeated a film.", "lab_check": "Against hydroxyls' measured O 1s shifts in eight crystalline hydroxides and oxyhydroxides, r²SCAN's were 14% (0.16 eV) off on average, mostly too small, which passes our bar of 25%. LAK's and HSE06's were 12% off. In amorphous InGaZnO₄, ZnGa₂O₄ and ZnAl₂O₄, seven separations of O 1s from a metal's line, less the same in that metal's own oxide, were 92% (0.23 eV) off in r²SCAN, which misses that bar, though the sources themselves scatter by 0.1 to 0.3 eV. The shifts of metal–metal bonds in GaSe and InSe had the right sign and were 33% too small, but are too few for a test. No shift at a vacancy or a hydride was checked.", "series": "XPS shifts: oxygen vacancies in amorphous Ga–Zn oxide (Ga:Zn = 1:5)", "cell": {"name": "cell 1, site 107", "atoms_with_no_defect": "Ga12 Zn60 O78", "side_Å": 12.43, "film's_density_g/cm³": 5.27}, "charge": "+2", "metals_about_the_vacant_site_in_the_perfect_film": "Zn4", "atoms_within_4_Å_of_the_defect_or_described_below,_by_their_numbers_in_this_cell,_xyz_in_Å": "the vacant site: 0.00 0.00 0.00; Zn 40: 1.41 -0.65 1.42; Zn 49: -0.48 0.51 -2.16; Zn 26: -1.67 -1.35 0.87; Zn 51: 1.31 2.03 -0.40; O 128: 2.39 0.61 -0.04; O 148: -0.12 -2.17 1.48; Zn 50: 2.38 -0.85 -1.40; O 99: -0.14 2.47 -1.54; O 141: 0.58 0.21 2.91; O 95: -2.33 0.56 -1.78; O 107: 2.32 -1.97 0.23; O 114: 0.80 -0.72 -2.86; O 120: -2.53 0.05 1.86; Zn 18: 0.91 -3.34 0.19; Zn 36: -1.19 0.98 3.11; Zn 58: -2.20 2.50 -1.20; O 103: -2.73 -2.26 -0.47; O 94: 1.23 3.57 0.70; O 100: 0.05 -3.59 -1.54; Zn 44: -3.63 -0.78 -1.23", "atoms": [{"line": "O 1s of atom 128", "is": "the most changed O within 4 Å", "neighbours_(and_how_many_O_each_metal_has)": "Zn at 1.82 Å (3 O), Zn at 2.00 Å (4 O), Zn at 2.06 Å (4 O), Zn at 2.16 Å (4 O)", "from_the_defect_Å": 2.46, "in_the_perfect_film": "Zn at 1.91 Å (4 O), Zn at 1.97 Å (4 O), Zn at 1.99 Å (4 O), Zn at 2.05 Å (5 O)", "moved_from_there_Å": 0.9, "initial-state_shift_in_r²SCAN_eV": 0.49, "of_which_the_change_from_the_perfect_film_eV": 0.85, "shift_with_the_hole_eV": {"r²SCAN": 0.25, "LAK": 0.23, "HSE06": 0.27}}, {"line": "Zn 2p of atom 51", "is": "the most changed metal within 4 Å", "neighbours": "O at 1.82, 1.89 and 1.89 Å; nearest metal Zn at 2.71 Å", "from_the_defect_Å": 2.44, "in_the_perfect_film": "O at 1.91, 1.91, 1.98 and 2.02 Å; nearest metal Zn at 2.73 Å", "moved_from_there_Å": 0.48, "initial-state_shift_in_r²SCAN_eV": 0.89, "of_which_the_change_from_the_perfect_film_eV": 1.14, "shift_with_the_hole_eV": {"r²SCAN": 0.75, "LAK": 0.7, "HSE06": 0.81}}], "other_atoms_within_4_Å": {"columns": "the atom (and its neighbours), its distance from the defect in Å, its initial-state shift in r²SCAN, and the change in that from the perfect film, in eV", "rows": ["Zn 40 (4 O) 2.11 0.80 0.53", "Zn 49 (4 O) 2.27 0.81 0.56", "Zn 26 (3 O, was 4 O) 2.32 1.17 1.05", "O 148 (Zn4) 2.64 0.26 0.46", "Zn 50 (4 O) 2.89 0.50 0.33", "O 99 (Zn5) 2.91 0.48 0.66", "O 141 (Zn3) 2.98 -0.13 0.08", "O 95 (Zn4) 2.98 0.21 0.25", "O 107 (Zn4) 3.05 0.27 -0.14", "O 114 (GaZn3) 3.06 0.76 0.27", "O 120 (GaZn3) 3.14 0.74 0.35", "Zn 18 (4 O) 3.47 -0.61 -0.13", "Zn 36 (4 O) 3.47 -0.02 0.06", "Zn 58 (4 O) 3.54 -0.04 0.22", "O 103 (Zn4) 3.57 0.75 0.19", "O 94 (Zn4) 3.84 0.17 0.15", "O 100 (Zn4) 3.90 -0.15 -0.03", "Zn 44 (4 O) 3.92 0.05 0.04"]}, "initial-state_shifts_in_r²SCAN_of_the_cell's_77_O": {"mean_change_from_the_perfect_film_of_the_11_within_4_Å_eV": 0.28, "greatest_eV": {"here": 1.12, "at_the_same_sites_in_the_perfect_film": 1.13}, "number_over_+0.8_eV": {"here": 1, "at_the_same_sites_in_the_perfect_film": 1}}, "rough_addition_to_the_shifts_beside_the_defect_if_it_were_alone,_with_no_background_or_free_carriers,_as_a_point_charge_in_the_film's_calculated_static_permittivity_eV": 0.48, "mean_seconds_for_one_hole_on_16_vCPUs,_with_the_last_two_starting_from_r²SCAN's_orbitals": {"the start in PBEsol": 236, "r²SCAN": 276, "LAK": 332, "HSE06": 2533}, "run_times": ["r²SCAN ground state, with core levels and field gradients, in VASP, 2 runs (149 to 150 atoms): 291 to 405 s each on 16 vCPUs (Intel Xeon).", "single points with a core hole in r²SCAN, then LAK, then HSE06, in VASP, 2 runs (149 atoms): 3,367 to 3,392 s each on 16 vCPUs (AMD EPYC).", "LAK ground state, with core levels and field gradients, in VASP (149 atoms): 575 s on 16 vCPUs (AMD EPYC).", "HSE06 ground state, with core levels and field gradients, in VASP (149 atoms): 2,828 s on 16 vCPUs (AMD EPYC)."]}